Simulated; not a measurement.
{"molecule": "SeH(OiPr)", "what": "The cross section and rate for the ionisation of hydrido(isopropoxo)selenium by electrons, with its polarisability, in the gas", "formula": "C3H8OSe", "ligands": {"OiPr": "isopropoxo"}, "about": "Each species is calculated as one molecule in vacuum, in its lowest form found. Molecules are chosen to fill series, and some have never been made.", "series": ["The ions of MH(OiPr), in the gas", "The ions of Se(OiPr)X, in the gas", "The ions of SeHX, in the gas", "The ions of SeH₂₋ₙ(OiPr)ₙ, in the gas"], "method": {"structure": "The lowest form found of the neutral, a singlet, from starts that the learned potential OrbMol-v2 proposed. It was relaxed in ωB97X-D3(BJ), in PySCF.", "cross_section": "The binary-encounter-Bethe (BEB) model of Kim and Rudd (Phys. Rev. A 50, 3954), a formula with no fitted constant, on the binding and kinetic energies of Hartree–Fock orbitals from PySCF 2.15.1. Those are in def2-TZVP. The level with the largest share (95%) of the orbital that ωB97X-D3(BJ)'s ion lacks is moved to ωB97M-V's vertical ionisation energy, as is any that lies above that, and the others keep Hartree–Fock's energies, which are often too deep. The rates depend strongly on those levels, so they're rougher than the peak. It's the total over all the ions that a collision gives, but leaves out excitation followed by autoionisation. Orbitals of like energies are listed together. Atoms beyond Ne have that basis uncontracted, and SBKJC core potentials, after Huo and Kim (Chem. Phys. Lett. 319, 576). Ionisation from those cores is left out.", "on_G₀W₀'s_levels": "The same sum, on ωB97X-D3(BJ)'s orbitals in that basis, with their binding energies from PySCF's G₀W₀ (density-fitted, by analytic continuation), and with no level moved. Each estimates a band of the photoelectron spectrum, without spin–orbit coupling, though beyond about 20 eV a real band often breaks up into satellites. Levels that DFT puts deeper than 40 eV only keep DFT's energies, and are marked so. A level's make-up is Löwdin's, in the free atoms' orbitals.", "dipole_and_polarisability": "ωB97M-V without its VV10 term, in PySCF, with all electrons in x2c-TZVPPall and diffuse functions. The polarisability is the electronic part alone, from the dipole in small static fields."}, "checks_against_measurements": ["On 13 measured peak cross sections of main-group molecules (etchants, CO2 and halides of Si, Ga, Ge and Sn), BEB on Hartree–Fock's levels is off by a mean of 1.54 Å² (20.6%), and it misses the limits that were set beforehand (20% in values, 50% in their differences, and 85% of those with the right sign). Its mean signed error is -9.8%, and its largest is 3.71 Å². Its differences between related molecules are 38% off, and 10 of the 11 that are clearly not zero have the right sign. On those 13, BEB on G₀W₀'s levels is off by 22.7%, and misses the limits too. On 7 more (alcohols, oxides of nitrogen and C2H2), which are too few to judge, the two are off by 12.5% and 20.6%, or 16.1% and 19.5% with a rough value for SiMe4.", "The rates, and the cross sections away from the peak, aren't checked.", "On 240 measured photoelectron bands up to 20 eV, of 50 small closed-shell molecules with no metal (matched in order), G₀W₀ is off by a mean of 0.24 eV (1.6%) and at most 1.0 eV, which passes the limit of 3% that was set beforehand. On 58 measured first bands of closed shells, many with heavy atoms, G₀W₀ is off by a mean of 0.15 eV (1.3%) and at most 0.5 eV, which passes the limit of 3% that was set beforehand. Radicals' aren't checked.", "On 16 measured polarisabilities (of hydrides, halides, three metallocenes and OsO4), ωB97M-V is off by a mean of 0.31 Å³ (3.6%), which passes the limit of 6% that was set beforehand, as do its trends. It had no case like this one, so this counts as unchecked."], "vertical_ionisation_energy_eV": {"ωB97M-V": 9.02, "PBE0-D3(BJ)": 8.93, "r²SCAN-D4": 8.88, "B2GP-PLYP-D3(BJ)": 8.96, "CCSD(T)": 9.06}, "Hartree–Fock_orbitals_[binding_eV,kinetic_eV,electrons]": [[9.4, 20.3, 2, "moved to the ionisation energy"], [11.7, 44.3, 2], [12.6, 42.4, 2], [13.3, 26.4, 2], [14.0, 34.2, 2], [14.5, 34.8, 2], [14.8, 27.5, 2], [15.3, 34.7, 2], [16.5, 35.9, 2], [16.9, 33.5, 2], [18.1, 32.1, 2], [21.5, 38.0, 2], [24.7, 24.3, 2], [25.7, 33.5, 2], [28.6, 37.3, 2], [36.9, 65.7, 2], [305.9, 435.9, 6], [559.9, 794.5, 2]], "BEB_cross_section_Å²": {"10 eV": 0.217, "12 eV": 0.68, "15 eV": 1.83, "20 eV": 4.72, "30 eV": 9.04, "50 eV": 12.7, "70 eV": 13.5, "100 eV": 13.1, "200 eV": 10.4, "500 eV": 6.1, "1000 eV": 3.69}, "its_peak": {"eV": 74, "Å²": 13.5}, "BEB_rate_coefficient_for_Maxwellian_electrons_m³_per_s": {"kT = 2 eV": {"value": 3.8e-16, "with_the_methods'_highest_and_lowest_ionisation_energies": [3.7e-16, 4e-16]}, "kT = 3 eV": {"value": 2.8e-15, "with_the_methods'_highest_and_lowest_ionisation_energies": [2.7e-15, 2.9e-15]}, "kT = 5 eV": {"value": 1.8e-14, "with_the_methods'_highest_and_lowest_ionisation_energies": [1.7e-14, 1.8e-14]}, "kT = 10 eV": {"value": 9.1e-14, "with_the_methods'_highest_and_lowest_ionisation_energies": [9.1e-14, 9.2e-14]}}, "on_G₀W₀'s_levels": {"G₀W₀_levels_[binding_eV,kinetic_eV,electrons,make-up]": [[9.1, 22.3, 2, "89% Se 4p"], [10.5, 52.5, 2, "60% O 2p"], [11.7, 43.4, 2, "39% C 2p, 29% O 2p"], [12.7, 27.8, 2, "38% C 2p, 31% H 1s"], [13.1, 33.8, 2, "46% C 2p, 31% H 1s"], [13.6, 36.7, 2, "46% C 2p, 27% H 1s"], [14.0, 27.9, 2, "59% C 2p, 36% H 1s"], [14.2, 31.3, 2, "24% Se 4p, 24% H 1s"], [15.1, 34.3, 2, "52% C 2p, 22% O 2p"], [15.7, 31.8, 2, "59% C 2p, 20% H 1s"], [16.7, 32.2, 2, "38% C 2p, 24% O 2p"], [19.4, 39.0, 2, "28% H 1s, 25% C 2p"], [22.2, 31.9, 2, "32% C 2s, 27% H 1s"], [22.6, 29.9, 2, "30% Se 4s, 23% C 2s"], [24.9, 36.4, 2, "49% C 2s"], [31.2, 64.5, 2, "62% O 2s"], [279.9, 435.5, 6, "99% C 1s", "DFT's"], [523.4, 793.9, 2, "100% O 1s", "DFT's"]], "BEB_cross_section_Å²": {"10 eV": 0.194, "12 eV": 0.767, "15 eV": 2.28, "20 eV": 5.63, "30 eV": 10.4, "50 eV": 14.3, "70 eV": 15.0, "100 eV": 14.6, "200 eV": 11.5, "500 eV": 6.67, "1000 eV": 4.03}, "its_peak": {"eV": 72, "Å²": 15.1}, "BEB_rate_coefficient_for_Maxwellian_electrons_m³_per_s": {"kT = 2 eV": 4.3e-16, "kT = 3 eV": 3.3e-15, "kT = 5 eV": 2.1e-14, "kT = 10 eV": 1.1e-13}, "agreement": "Its first level, at 9.06 eV, is within 1% of ωB97M-V's vertical ionisation energy. Its peak is 12% above that on Hartree–Fock's levels, and its rate at kT = 3 eV is 18% above theirs."}, "in_ωB97M-V": {"dipole_moment_D": 1.48, "mean_polarisability_Å³": 10.8}, "atoms_in_ωB97X-D3(BJ)_Å": "Se 0.000 0.000 0.000; H 0.318 1.359 0.480; C -2.957 0.618 -2.648; C -1.550 0.827 -2.110; C -1.099 2.279 -2.186; O -1.582 0.370 -0.741; H -3.250 -0.439 -2.564; H -3.011 0.917 -3.706; H -3.678 1.225 -2.077; H -0.840 0.193 -2.672; H -0.077 2.399 -1.796; H -1.778 2.920 -1.601; H -1.102 2.628 -3.231", "run_times": ["ωB97X-D3(BJ) relaxations of a neutral species, with its vibrations, and its single points in four functionals and with spin–orbit coupling, and its ions at that structure, its Hartree–Fock orbitals and its dipole in small fields, in PySCF (13 atoms): 527 s on 4 vCPUs (AMD EPYC).", "ωB97X-D3(BJ) single points of a neutral and its cation, with the neutral's Hartree–Fock orbitals and G0W0 levels, in PySCF (13 atoms): 57 s on 4 vCPUs (Intel Xeon)."]}